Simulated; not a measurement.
{"formula": "PtSi", "space_group": "Pnma", "property": "surface energy and work function", "of": {"face": "(0 1 1)", "termination": "Si, with Pt at 0.85 Å beneath it as cut"}, "method": {"name": "r²SCAN on a slab", "program": "dft", "known_error": "In our r²SCAN tests, work functions were 0.2 eV too low on average and up to 0.7 (37 faces of 16 crystals), and five elements' mean surface energies within 21% of measurement; compounds' are untested."}, "notes": ["The surface stress is rough: in our test on one face of a metal, it went from 0.8 to 1.9 N/m with the mesh and the thickness.", "The cut breaks 20.5 Pt–Si (2.44 to 2.66 Å) and 5.1 Pt–Pt (2.93 Å) bonds per nm², for the two new faces together.", "The slab is bare and stoichiometric. A learned potential (PET-OMat) chose its cut and starting positions, from which r²SCAN relaxed it, with its middle held. A reconstruction may have been missed, and no other thickness was tried.", "The values leave out spin–orbit coupling."], "structure": {"cell": {"a": 5.614, "b": 3.609, "c": 5.955}, "sites": [["Pt", "4c", 0.0065, 0.25, 0.194], ["Si", "4c", 0.3219, 0.25, 0.9176]], "relaxed_in": "r²SCAN", "starting_structure": "a measured one from the Crystallography Open Database", "slab": {"atoms": 32, "thickness_A": 12.3, "surface_cell": {"a": 5.61, "b": 6.96, "gamma": 90.0}}}, "values": {"surface_energy_J_per_m2": 1.23, "work_function_eV": 4.97, "tensile_surface_stress_averaged_over_directions_N_per_m": 1.7, "outer_atoms_move_out_from_slab_middle_A": {"Si": -0.09}}, "measured": ["Measured on PtSi (Pnma): work function 4.97 eV.", "Measured on PtSi (Pnma): work function 5.4 eV (approximate mid-value of reported values).", "Measured on PtSi (Pnma): work function 5.4 eV (300 K)."], "ground_state": {"method": "r²SCAN", "program": "dft", "energy_above_hull_meV_per_atom": 0, "magnetic_order": "none"}, "run_times": {"this_property": ["The learned potential PET-OMat, first guess at the structure, which DFT may not use (8 atoms): 10 s on 4 vCPUs (Intel Xeon).", "The learned potential PET-OMat, screening and relaxations of candidate slabs, 3 runs (at most 112 atoms): from 29 s (1 face) to 2.4 min (13 faces) on 16 vCPUs, summing to 3.7 min.", "r²SCAN relaxation in a fixed cell, 3 runs (cell with vacuum): from 2.4 min (24 atoms, 70 k-points, 6 steps) to 4.9 min (24 atoms, 70 k-points, 7 steps) on 16 vCPUs, summing to 10 min.", "r²SCAN single point, 5 runs: from 6 s (8 atoms, 1,650 k-points) to 57 s (32 atoms, 80 k-points, cell with vacuum) on 16 vCPUs, summing to 2.6 min.", "r²SCAN single point (8 atoms, 1,680 k-points): 1.9 min on 4 vCPUs (Intel Xeon Platinum 8259CL).", "Together these used 4.6 vCPU-hours.", "These runs were for 3 cuts of its faces together."]}}